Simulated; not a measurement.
{"formula": "AcCu2Al", "space_group": "R-3m", "property": "optical response and colour of a metal", "method": {"name": "r²SCAN", "program": "dft", "known_error": "In our tests on 21 metals, its reflectance near 633 nm missed the measured one by 4 percentage points in the median, but by 19 to 28 in copper, TiN and AuAl₂, and in an earlier test by 38 in VN."}, "notes": ["The spectrum is that of independent particles, without local fields or spin–orbit coupling. The free electrons' damping isn't calculated, but taken as 0.1 eV. The transitions between bands are smeared by 0.1 eV, and their lifetimes, which would smooth peaks and dips, are left out.", "A reflectance is a flat surface's at normal incidence, and the colour is that of its mirror reflection in daylight. They and ε are means over polarisations. The film is free-standing and has that mean ε, and the sunlight is AM1.5G. The sphere is far smaller than the wavelength, and a value for a range is a mean over photon energy. The dip is the lowest clear local minimum from 390 to 750 nm, and its place is only rough.", "r²SCAN puts the filled d bands of Cu too high, so any transitions from them begin too low, in a true metal by some tenths of an eV.", "The lowest plasmon is taken as the first energy at which ε₁ rises through zero with an ε₂ under 2, or under 5 if that zero is sharp. The strongest peak of energy loss can lie far higher. Over 8 eV ε₁ often grazes zero, so the plasmon can be many eV wide, and another zero could have counted. Its energy hasn't been tested against measurement."], "values": {"unscreened_plasma_energy_of_free_electrons_eV": 4.88, "least_unscreened_plasma_energy_over_polarisations_eV": 3.82, "polarisation_of_plasmon_and_onset": "across c", "lowest_plasmon_eV": 12.08, "interband_onset_eV": null, "reflectance_percent": {"450 nm": 40, "550 nm": 61, "633 nm": 71, "650 nm": 70}, "permittivity_at_633_nm": {"ε1": -14, "ε2": 16}, "dip_in_reflectance": {"wavelength_nm": 440, "reflectance_percent": 39}, "interband_ε2": {"0.5 eV": 46, "0.75 eV": 40, "1 eV": 34, "1.25 eV": 25, "1.5 eV": 22, "2 eV": 13, "3 eV": 9.4, "5 eV": 4.6}, "plasmonic_quality_−ε1/ε2_at_633_nm": 0.89, "colour_CIELAB": {"L*": 83, "a*": 2, "b*": 20, "C*": 20}, "sunlight_absorbed_by_an_opaque_piece_percent": 37, "daylight_through_a_10_nm_film_percent": 38, "width_of_hyperbolic_range_eV": 0.0, "absorption_of_a_small_sphere_in_water_um2_per_um3": {"400 to 700 nm": 24, "700 to 1350 nm": 4.9}, "mean_interband_ε2_from_800_to_2500_nm": 32}, "structure": {"cell": {"a": 4.286, "c": 15.965}, "sites": [["Ac", "3a", 0, 0, 0], ["Cu", "6c", 0, 0, 0.193], ["Al", "3b", 0, 0, 0.5]], "relaxed_in": "r²SCAN", "starting_structure": "a calculated one from the Alexandria database"}, "ground_state": {"method": "r²SCAN", "program": "dft", "energy_above_hull_meV_per_atom": 0, "magnetic_order": "none"}, "notes_on_the_results": {"notes": ["The free electrons' plasma energy is 4.88 eV (5.3 across c and 3.8 along c). The plasmon is given for light polarised across c, where the crystal conducts best. That polarisation's ε₁ first rises through zero at 2.84 eV, but with an ε₂ of 8.3 that is too damped to count as a plasmon. The lowest zero that is sharp, or has little loss, is the plasmon at 12.08 eV.", "Up to 8 eV, the mean ε₂ of the transitions between bands has a local peak of 12 at 3.5 eV. For light polarised across c, the ε₂ of the transitions between bands is already over 1 at 0.3 eV, the lowest energy that is looked at, so no onset is given. A clear window, in which it stays under 1 just above the plasmon, is looked for only where the plasmon lies under 5 eV.", "At 633 nm, depending on the polarisation, it reflects 74% across c and 65% along c, a contrast of 9 points.", "Between 0.5 and 5 eV, a small sphere of it in water absorbs with its most prominent peak at 2.52 eV, where its cross-section for each volume is 35 μm² per μm³ and ε is −3.4 + 7.1i for the polarisation that absorbs most. By 5 eV that cross-section has risen further, to 112. The sphere's plasmon needs ε₁ near −3.5 and a small ε₂.", "From 2.98 eV to 3.48 eV, ε₁ is negative for one polarisation and positive for another, and that is the widest of several such stretches. But to count as hyperbolic it has to be larger in size than ε₂ in both, and no such range is 0.05 eV wide. Within that stretch it comes nearest at 3.45 eV, where ε is −0.60 + 12i across c and 0.85 + 13i along c."]}, "run_times": {"this_property": ["r²SCAN single point with independent-particle optics (4 atoms, 700 k-points, 37 empty bands, k·p interpolation between the k-points): 13 min on 4 vCPUs (AMD EPYC)."]}}